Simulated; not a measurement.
{"material": "TiIr₃ on 4H-SiC(0001)", "family": "contacts to silicon carbide", "design": {"semiconductor": "4H-SiC", "face": "(0001)", "contact": "TiIr3"}, "name": "TiIr₃ on 4H-SiC(0001)", "semiconductor": "4H-SiC", "semiconductor_face": "(0001)", "contact": "TiIr3", "contact_structure": "relaxed from COD 1523588", "contact_space_group": "Pm-3m", "spin": "none, so any magnetic order is left out", "terminating_element": null, "segregated_element": null, "method": "Periodic cells of alternating semiconductor and contact, each with two interfaces and its own orientation of the contact, which takes the strain. The learned potential PET-MAD chose each cell's endings and arrangement. Our DFT code then relaxed all but the semiconductor's middle in r²SCAN (PAW, 480 eV). A barrier joins r²SCAN's Fermi level to the bulk's HSE06 band edges through the electrostatic potential in that middle, with spin–orbit coupling in the valence edge. It is the named face's, and the interface energy is the mean of that face's and the opposite one's. The interface energy is against the bulk semiconductor and the strained contact, whose strain energy is the learned potential's, at the chemical potentials given, which are in the middle of any range that is left free, and against the pure element for any added atoms. That with no reservoir has each cell at the potentials that favour it least, of those that the two crystals allow. A relaxation has settled once its forces are under 0.12 eV/Å and the next step promises under 0.03 eV, or once they are under 0.35 eV/Å and two steps have gained under 0.03 eV.", "check_against_measurements": {"summary": "This method failed its comparison with measurements on such contacts. Against 8 published barriers of cleanly laid or reacted contacts on bare 6H-SiC, it was 0.39 eV off (root mean square), and 0.18 eV too high on average. Seven more, on oxygen-covered 3C-SiC, were 0.71 eV too low. Over all 15, the difference between two contacts was 0.51 eV off, which is worse than the 0.41 eV of predicting none, and had the right sign in only 12 of 23 pairs that differ by 0.2 eV or more. Most compounds, and interface energies, are unchecked. The calculated gaps are 0.11 to 0.14 eV under the measured ones in Hara's thesis (Kyoto University). So these values are this method's, and aren't known to be a real contact's.", "properties": {}}, "notes": ["on this polar face the barrier is rough, as the potential's slope in the semiconductor's middle is followed in a straight line to the face", "every interface is clean and at 0 K; the search lets the outer 3 to 4 Å of each crystal mix, which for a reactive metal can take up most or all of the contact, as that may be only 11 Å thick", "the search is short and can miss the lowest arrangement, and the barriers have no image lowering or band bending", "the k-mesh is shifted to leave out the zone's centre, so states at a band's very edge aren't sampled; a negative barrier means that the Fermi level lies in the band, and its size is rough", "VASP supplied the band edges' small steps from the k-mesh to the true extrema, and the spin–orbit shift", "the search could add or remove outer atoms, so the element that meets the contact needn't be the one that usually ends this face"], "electron_barrier_eV": 1.5, "hole_barrier_eV": 1.63, "hse06_band_gap_eV": 3.14, "interface_energy_J_per_m2": 1.19, "interface_energy_with_no_reservoir_J_per_m2": 1.73, "values_are": "means over the cells", "cells_without_a_result": 0, "barrier_standard_error_eV": 0.19, "barrier_standard_error_is": "from the 0.27 eV by which such a contact's cells usually scatter", "chemical_potentials_against_the_elements_eV": {"Si": -0.36, "C": -0.36, "Ti": -1.57, "Ir": -0.52}, "cells": [{"contact_face": "(111)", "contact_strains_percent": [-2.2, -2.2], "area_angstrom2": 24.6, "formula": "C27Ir17Si30Ti6", "electron_barrier_eV": 1.5, "hole_barrier_eV": 1.63, "interface_energy_J_per_m2": 1.1, "rough_electron_barrier_at_the_opposite_face_eV": 2.57, "k_mesh": [6, 6, 1], "largest_force_eV_per_angstrom": 0.051, "relaxation_settled": true, "thickest_mixed_layer_angstrom": 0.2, "contact_atoms": 23, "contact_atoms_over_3.6_angstrom_from_the_semiconductors": 13, "structure_from_the_learned_potential": {"lattice_angstrom": [[0.0, 5.327, 0.0], [-4.614, -2.664, 0.0], [-0.021, -0.258, 37.912]], "species": ["Ti", "Ir", "Ir", "Ir", "Ir", "Ir", "Ir", "Ti", "Si", "Si", "C", "C", "C", "Si", "Si", "Si", "C", "C", "C", "Si", "Si", "Si", "C", "C", "C", "Si", "Si", "Si", "C", "C", "C", "Si", "Si", "Si", "C", "C", "C", "Si", "Si", "Si", "C", "C", "C", "Si", "Si", "Si", "C", "C", "C", "Si", "Si", "Si", "C", "C", "C", "Si", "Si", "Si", "C", "C", "C", "Si", "Si", "Si", "Ti", "Ir", "Ir", "Si", "Ir", "Ir", "Ir", "Ti", "Ti", "Ir", "Ir", "Ir", "Ti", "Ir", "Ir", "Ir"], "cartesian_positions_angstrom": [[-1.541, 2.664, -16.304], [-3.843, -1.325, -16.176], [-3.842, 1.319, -16.179], [-1.549, -0.002, -16.172], [-3.084, 2.662, -13.939], [-0.768, 1.323, -13.934], [-0.766, 3.998, -13.938], [-3.076, -0.003, -13.944], [-1.542, 2.663, -12.198], [-4.616, -2.667, -12.193], [-3.078, -0.002, -10.388], [-4.617, 2.662, -10.365], [-1.541, 2.662, -10.366], [-3.076, 1.715, -9.784], [-1.594, -0.861, -9.784], [-4.565, -0.857, -9.785], [-3.077, 1.778, -7.874], [-1.536, 4.436, -7.874], [-0.005, 1.772, -7.874], [-4.613, 0.886, -7.249], [-3.077, 3.551, -7.249], [-1.54, 0.886, -7.249], [-1.538, 0.887, -5.348], [-3.075, -1.776, -5.348], [-4.613, 0.886, -5.348], [-4.613, -0.889, -4.728], [-1.537, 4.438, -4.728], [-3.075, 1.775, -4.728], [-4.614, -0.888, -2.836], [-1.538, 4.44, -2.836], [-3.076, 1.776, -2.836], [-3.076, 0.0, -2.205], [0.0, 0.0, -2.205], [-1.538, 2.664, -2.205], [-3.076, 0.0, -0.312], [0.0, 0.0, -0.312], [-1.538, 2.664, -0.312], [-4.614, -0.888, 0.312], [-1.538, 4.44, 0.312], [-3.076, 1.776, 0.312], [-4.614, -0.888, 2.199], [-1.538, 4.44, 2.199], [-3.076, 1.776, 2.199], [-1.538, 0.888, 2.83], [-3.076, -1.776, 2.83], [-4.614, 0.888, 2.83], [-1.54, 0.892, 4.726], [-3.072, -1.772, 4.726], [-4.613, 0.886, 4.726], [-4.613, -0.894, 5.352], [-1.531, 4.446, 5.349], [-3.082, 1.78, 5.351], [-1.526, 4.45, 7.237], [-3.088, 1.782, 7.241], [-4.613, -0.9, 7.244], [-1.54, 2.667, 7.842], [-3.074, 0.001, 7.852], [-4.611, 2.665, 7.918], [-1.541, 2.676, 9.699], [-3.071, 0.0, 9.717], [-4.602, 2.671, 9.904], [-1.577, 4.414, 10.386], [-0.018, 1.859, 10.427], [-2.997, 1.74, 10.429], [-0.12, 5.174, 12.665], [-4.548, -0.254, 12.723], [-2.416, 1.395, 12.731], [-2.369, 3.907, 12.827], [-1.55, -0.265, 14.85], [-3.864, 1.078, 14.962], [-3.865, -1.607, 14.974], [-1.518, 2.39, 15.062], [-3.106, -0.25, 17.187], [-0.789, 3.745, 17.204], [-0.791, 1.058, 17.206], [-3.096, 2.412, 17.236], [-4.634, 2.4, 19.485], [-2.327, 1.064, 19.452], [-2.332, 3.741, 19.455], [-4.632, -0.261, 19.441]]}, "structure_relaxed_in_r2scan": {"lattice_angstrom": [[0.0, 5.327, 0.0], [-4.614, -2.664, 0.0], [0.014, -0.233, 37.859]], "species": ["Ti", "Ir", "Ir", "Ir", "Ir", "Ir", "Ir", "Ti", "Si", "Si", "C", "C", "C", "Si", "Si", "Si", "C", "C", "C", "Si", "Si", "Si", "C", "C", "C", "Si", "Si", "Si", "C", "C", "C", "Si", "Si", "Si", "C", "C", "C", "Si", "Si", "Si", "C", "C", "C", "Si", "Si", "Si", "C", "C", "C", "Si", "Si", "Si", "C", "C", "C", "Si", "Si", "Si", "C", "C", "C", "Si", "Si", "Si", "Ti", "Ir", "Ir", "Si", "Ir", "Ir", "Ir", "Ti", "Ti", "Ir", "Ir", "Ir", "Ti", "Ir", "Ir", "Ir"], "cartesian_positions_angstrom": [[-1.542, 2.662, -16.216], [-3.843, -1.32, -16.171], [-3.842, 1.316, -16.165], [-1.558, -0.001, -16.16], [-3.088, 2.669, -13.918], [-0.762, 1.322, -13.914], [-0.764, 4.006, -13.924], [-3.075, 0.006, -13.864], [-1.538, 2.665, -12.184], [-4.614, -2.673, -12.154], [-3.075, 0.0, -10.398], [-4.612, 2.663, -10.348], [-1.537, 2.664, -10.366], [-3.072, 1.719, -9.775], [-1.587, -0.862, -9.775], [-4.565, -0.857, -9.776], [-3.074, 1.78, -7.875], [-1.534, 4.437, -7.875], [-0.003, 1.774, -7.876], [-4.612, 0.887, -7.25], [-3.076, 3.553, -7.25], [-1.538, 0.887, -7.25], [-1.538, 0.888, -5.348], [-3.076, -1.775, -5.348], [-4.613, 0.888, -5.348], [-4.614, -0.888, -4.73], [-1.538, 4.439, -4.73], [-3.076, 1.776, -4.73], [-4.614, -0.888, -2.836], [-1.538, 4.44, -2.836], [-3.076, 1.776, -2.836], [-3.076, 0.0, -2.205], [0.0, 0.0, -2.205], [-1.538, 2.664, -2.205], [-3.076, 0.0, -0.312], [0.0, 0.0, -0.312], [-1.538, 2.664, -0.312], [-4.614, -0.888, 0.312], [-1.538, 4.44, 0.312], [-3.076, 1.776, 0.312], [-4.614, -0.888, 2.199], [-1.538, 4.44, 2.199], [-3.076, 1.776, 2.199], [-1.538, 0.888, 2.83], [-3.076, -1.776, 2.83], [-4.614, 0.888, 2.83], [-1.545, 0.886, 4.729], [-3.078, -1.778, 4.73], [-4.618, 0.881, 4.729], [-4.619, -0.899, 5.35], [-1.536, 4.44, 5.347], [-3.088, 1.775, 5.348], [-1.535, 4.441, 7.24], [-3.093, 1.774, 7.243], [-4.622, -0.904, 7.247], [-1.549, 2.66, 7.849], [-3.082, -0.007, 7.851], [-4.62, 2.657, 7.911], [-1.552, 2.664, 9.71], [-3.078, -0.014, 9.717], [-4.611, 2.659, 9.913], [-1.589, 4.403, 10.378], [-0.02, 1.854, 10.438], [-3.011, 1.722, 10.436], [-0.095, 5.181, 12.619], [-4.532, -0.24, 12.729], [-2.384, 1.388, 12.729], [-2.358, 3.896, 12.833], [-1.53, -0.232, 14.837], [-3.847, 1.094, 14.94], [-3.841, -1.581, 14.969], [-1.501, 2.408, 15.057], [-3.076, -0.23, 17.197], [-0.764, 3.761, 17.188], [-0.768, 1.084, 17.186], [-3.065, 2.44, 17.214], [-4.603, 2.426, 19.468], [-2.298, 1.095, 19.438], [-2.293, 3.764, 19.447], [-4.601, -0.242, 19.429]]}}, {"contact_face": "(100)", "contact_strains_percent": [1.7, -2.2], "area_angstrom2": 73.7, "formula": "C72Ir60Si82Ti19", "electron_barrier_eV": 1.5, "hole_barrier_eV": 1.64, "interface_energy_J_per_m2": 1.29, "rough_electron_barrier_at_the_opposite_face_eV": 0.67, "k_mesh": [6, 2, 1], "largest_force_eV_per_angstrom": 0.041, "relaxation_settled": true, "thickest_mixed_layer_angstrom": 0.8, "contact_atoms": 79, "contact_atoms_over_3.6_angstrom_from_the_semiconductors": 46, "structure_from_the_learned_potential": {"lattice_angstrom": [[0.0, 5.327, 0.0], [-13.841, -2.664, 0.0], [-2.768, 1.105, 37.341]], "species": ["Ir", "Ti", "Ti", "Ti", "Ti", "Ti", "Ir", "Ir", "Ir", "Ir", "Ir", "Ir", "Ir", "Ir", "Ir", "Ir", "Ir", "Ir", "Ir", "Ir", "Si", "Si", "Si", "Si", "Si", "Si", "Si", "Si", "Si", "C", "C", "C", "C", "C", "C", "C", "C", "C", "Si", "Si", "Si", "Si", "Si", "Si", "Si", "Si", "Si", "C", "C", "C", "C", "C", "C", "C", "C", "C", "Si", "Si", "Si", "Si", "Si", "Si", "Si", "Si", "Si", "C", "C", "C", "C", "C", "C", "C", "C", "C", "Si", "Si", "Si", "Si", "Si", "Si", "Si", "Si", "Si", "C", "C", "C", "C", "C", "C", "C", "C", "C", "Si", "Si", "Si", "Si", "Si", "Si", "Si", "Si", "Si", "C", "C", "C", "C", "C", "C", "C", "C", "C", "Si", "Si", "Si", "Si", "Si", "Si", "Si", "Si", "Si", "C", "C", "C", "C", "C", "C", "C", "C", "C", "Si", "Si", "Si", "Si", "Si", "Si", "Si", "Si", "Si", "C", "C", "C", "C", "C", "C", "C", "C", "C", "Si", "Si", "Si", "Si", "Si", "Si", "Si", "Si", "Si", "C", "C", "C", "C", "C", "C", "C", "C", "C", "Si", "Si", "Si", "Si", "Si", "Si", "Si", "Si", "Si", "Ir", "Ir", "Ir", "Ti", "Ti", "Ir", "Ir", "Ti", "Ti", "Si", "Ir", "Ir", "Ir", "Ir", "Ir", "Ir", "Ir", "Ir", "Ir", "Ir", "Ti", "Ti", "Ti", "Ti", "Ti", "Ir", "Ir", "Ir", "Ir", "Ir", "Ir", "Ir", "Ir", "Ir", "Ir", "Ir", "Ir", "Ir", "Ir", "Ir", "Ti", "Ti", "Ti", "Ti", "Ti", "Ir", "Ir", "Ir", "Ir", "Ir", "Ir", "Ir", "Ir", "Ir", "Ir", "Ir", "Ir", "Ir", "Ir", "Ir"], "cartesian_positions_angstrom": [[-4.613, -0.866, -13.282], [-1.889, 4.46, -13.283], [-7.345, -0.868, -13.283], [-4.617, 1.791, -13.264], [-10.174, 1.794, -13.22], [-12.899, -0.869, -13.217], [-1.806, 1.79, -13.184], [-7.423, 1.79, -13.186], [-10.111, -0.87, -13.126], [-12.955, 1.794, -13.123], [-3.267, 3.142, -11.342], [-5.962, 3.141, -11.34], [-5.965, 0.442, -11.316], [-3.266, 0.443, -11.311], [-8.708, 3.128, -11.141], [-8.715, 0.467, -11.135], [-0.514, 0.469, -11.138], [-0.521, 3.128, -11.135], [-11.54, 0.466, -11.111], [-11.53, -2.198, -11.109], [-4.615, -0.894, -9.823], [-7.348, -0.863, -9.764], [-1.879, 4.466, -9.762], [-10.236, -0.857, -9.701], [-12.834, 1.805, -9.701], [-2.34, 1.813, -9.725], [-6.89, 1.81, -9.726], [-9.918, 1.808, -9.692], [-13.148, -0.857, -9.691], [-4.615, 4.427, -7.924], [-6.258, 1.789, -7.914], [-2.969, 1.789, -7.914], [-1.58, 4.443, -7.881], [-7.649, -0.886, -7.882], [-9.35, 1.784, -7.857], [-13.718, -0.88, -7.857], [-12.388, 1.783, -7.847], [-10.681, -0.881, -7.848], [-4.613, 0.904, -7.368], [-1.471, 0.882, -7.238], [-7.755, 0.882, -7.238], [-6.144, 3.55, -7.239], [-3.084, 3.551, -7.239], [-0.034, 3.544, -7.212], [-9.193, 3.544, -7.213], [-12.239, -1.786, -7.2], [-10.829, 0.878, -7.201], [-1.516, 0.885, -5.354], [-12.279, -1.782, -5.329], [-13.858, 0.884, -5.336], [-9.21, -1.78, -5.336], [-10.789, 0.882, -5.329], [-6.145, 3.553, -5.357], [-7.711, 0.885, -5.354], [-3.082, 3.553, -5.357], [-4.613, 0.9, -5.426], [-13.831, -0.892, -4.71], [-10.753, -0.892, -4.703], [-12.315, 1.772, -4.703], [-7.682, -0.889, -4.712], [-9.238, 1.772, -4.71], [-4.614, 4.452, -4.734], [-6.151, 1.774, -4.737], [-1.546, 4.438, -4.712], [-3.076, 1.774, -4.737], [-13.841, -0.888, -2.836], [-10.765, -0.888, -2.836], [-12.303, 1.776, -2.836], [-7.69, -0.888, -2.836], [-9.227, 1.776, -2.836], [-4.614, 4.44, -2.836], [-6.152, 1.776, -2.836], [-1.538, 4.44, -2.836], [-3.076, 1.776, -2.836], [-12.303, 0.0, -2.205], [-9.227, 0.0, -2.205], [-10.765, 2.664, -2.205], [-6.152, 0.0, -2.205], [-7.69, 2.664, -2.205], [-3.076, 0.0, -2.205], [-4.614, 2.664, -2.205], [0.0, 0.0, -2.205], [-1.538, 2.664, -2.205], [-12.303, 0.0, -0.312], [-9.227, 0.0, -0.312], [-10.765, 2.664, -0.312], [-6.152, 0.0, -0.312], [-7.69, 2.664, -0.312], [-3.076, 0.0, -0.312], [-4.614, 2.664, -0.312], [0.0, 0.0, -0.312], [-1.538, 2.664, -0.312], [-13.841, -0.888, 0.312], [-10.765, -0.888, 0.312], [-12.303, 1.776, 0.312], [-7.69, -0.888, 0.312], [-9.227, 1.776, 0.312], [-4.614, 4.44, 0.312], [-6.152, 1.776, 0.312], [-1.538, 4.44, 0.312], [-3.076, 1.776, 0.312], [-13.841, -0.888, 2.199], [-10.765, -0.888, 2.199], [-12.303, 1.776, 2.199], [-7.69, -0.888, 2.199], [-9.227, 1.776, 2.199], [-4.614, 4.44, 2.199], [-6.152, 1.776, 2.199], [-1.538, 4.44, 2.199], [-3.076, 1.776, 2.199], [-1.538, 0.888, 2.83], [-12.303, -1.776, 2.83], [-13.841, 0.888, 2.83], [-9.227, -1.776, 2.83], [-10.765, 0.888, 2.83], [-6.152, 3.552, 2.83], [-7.69, 0.888, 2.83], [-3.076, 3.552, 2.83], [-4.614, 0.888, 2.83], [-1.547, 0.886, 4.733], [-12.309, -1.767, 4.716], [-13.849, 0.887, 4.718], [-9.219, -1.777, 4.718], [-10.758, 0.896, 4.716], [-6.153, 3.552, 4.733], [-7.679, 0.885, 4.733], [-3.073, 3.552, 4.733], [-4.613, 0.888, 4.744], [-13.855, -0.888, 5.347], [-10.758, -0.883, 5.319], [-12.31, 1.78, 5.319], [-7.692, -0.89, 5.364], [-9.213, 1.776, 5.347], [-4.613, 4.432, 5.354], [-6.15, 1.783, 5.368], [-1.535, 4.438, 5.364], [-3.077, 1.783, 5.368], [-10.752, -0.889, 7.184], [-12.315, 1.774, 7.184], [-9.206, 1.778, 7.24], [-4.613, 4.423, 7.248], [-0.02, 1.778, 7.24], [-7.696, -0.885, 7.27], [-1.53, 4.443, 7.27], [-3.076, 1.79, 7.279], [-6.15, 1.789, 7.278], [-10.774, 2.654, 7.782], [-12.292, -0.01, 7.782], [-6.144, 0.002, 7.859], [-3.082, 0.002, 7.859], [-9.249, 0.009, 7.881], [-13.818, 2.673, 7.88], [-4.614, 2.658, 7.922], [-7.689, 2.678, 7.928], [-1.538, 2.678, 7.928], [-10.806, 2.606, 9.619], [-12.261, -0.057, 9.62], [-6.129, -0.008, 9.726], [-3.099, -0.007, 9.726], [-9.284, 0.022, 9.805], [-13.784, 2.687, 9.804], [-4.616, 2.626, 9.874], [-7.699, 2.703, 9.89], [-1.53, 2.704, 9.89], [-10.796, -1.022, 10.361], [-12.27, 1.643, 10.36], [-4.613, 4.444, 10.405], [-9.309, 1.851, 10.438], [-13.758, -0.813, 10.436], [-7.699, -0.757, 10.443], [-1.527, 4.572, 10.441], [-3.027, 1.694, 10.501], [-6.203, 1.691, 10.505], [-4.609, 2.723, 12.212], [-10.191, 2.932, 12.506], [-12.87, 0.27, 12.502], [-1.694, 2.872, 12.585], [-7.531, 2.875, 12.591], [-7.345, 0.232, 12.579], [-1.872, 0.229, 12.578], [-13.067, -2.417, 12.656], [-9.996, 0.247, 12.661], [-4.616, 0.194, 12.95], [-3.227, 4.176, 14.407], [-5.997, 4.178, 14.415], [-11.547, -1.076, 14.438], [-11.519, 1.587, 14.438], [-8.767, -1.109, 14.467], [-0.457, 4.218, 14.46], [-3.238, 1.589, 14.443], [-5.987, 1.592, 14.45], [-8.766, 1.575, 14.476], [-0.458, 1.574, 14.472], [-10.19, 0.239, 16.433], [-7.353, 2.889, 16.452], [-1.874, 2.889, 16.444], [-12.888, -2.425, 16.432], [-4.61, 0.236, 16.406], [-10.145, 2.905, 16.406], [-7.351, 0.221, 16.36], [-1.867, 0.22, 16.354], [-12.93, 0.241, 16.402], [-4.606, 2.905, 16.396], [-8.762, 1.559, 18.315], [-5.991, -1.097, 18.334], [-0.468, 4.232, 18.326], [-11.543, -1.095, 18.338], [-3.224, 1.558, 18.333], [-11.542, 1.566, 18.338], [-8.761, -1.095, 18.324], [-3.219, 4.233, 18.334], [-0.467, 1.559, 18.317], [-5.987, 1.56, 18.335], [-10.156, 0.235, 20.263], [-7.389, 2.9, 20.235], [-1.843, 2.899, 20.263], [-12.932, -2.429, 20.271], [-4.602, 0.233, 20.274], [-10.172, 2.897, 20.264], [-7.379, 0.234, 20.266], [-1.827, 0.233, 20.288], [-12.943, 0.232, 20.285], [-4.584, 2.896, 20.266], [-8.781, 1.573, 22.175], [-5.984, -1.105, 22.176], [-0.462, 4.23, 22.262], [-11.549, -1.098, 22.217], [-3.214, 1.566, 22.221], [-11.548, 1.565, 22.216], [-8.778, -1.103, 22.177], [-3.212, 4.229, 22.224], [-0.461, 1.567, 22.262], [-5.982, 1.573, 22.176]]}, "structure_relaxed_in_r2scan": {"lattice_angstrom": [[0.0, 5.327, 0.0], [-13.841, -2.664, 0.0], [-2.767, 1.067, 37.341]], "species": ["Ir", "Ti", "Ti", "Ti", "Ti", "Ti", "Ir", "Ir", "Ir", "Ir", "Ir", "Ir", "Ir", "Ir", "Ir", "Ir", "Ir", "Ir", "Ir", "Ir", "Si", "Si", "Si", "Si", "Si", "Si", "Si", "Si", "Si", "C", "C", "C", "C", "C", "C", "C", "C", "C", "Si", "Si", "Si", "Si", "Si", "Si", "Si", "Si", "Si", "C", "C", "C", "C", "C", "C", "C", "C", "C", "Si", "Si", "Si", "Si", "Si", "Si", "Si", "Si", "Si", "C", "C", "C", "C", "C", "C", "C", "C", "C", "Si", "Si", "Si", "Si", "Si", "Si", "Si", "Si", "Si", "C", "C", "C", "C", "C", "C", "C", "C", "C", "Si", "Si", "Si", "Si", "Si", "Si", "Si", "Si", "Si", "C", "C", "C", "C", "C", "C", "C", "C", "C", "Si", "Si", "Si", "Si", "Si", "Si", "Si", "Si", "Si", "C", "C", "C", "C", "C", "C", "C", "C", "C", "Si", "Si", "Si", "Si", "Si", "Si", "Si", "Si", "Si", "C", "C", "C", "C", "C", "C", "C", "C", "C", "Si", "Si", "Si", "Si", "Si", "Si", "Si", "Si", "Si", "C", "C", "C", "C", "C", "C", "C", "C", "C", "Si", "Si", "Si", "Si", "Si", "Si", "Si", "Si", "Si", "Ir", "Ir", "Ir", "Ti", "Ti", "Ir", "Ir", "Ti", "Ti", "Si", "Ir", "Ir", "Ir", "Ir", "Ir", "Ir", "Ir", "Ir", "Ir", "Ir", "Ti", "Ti", "Ti", "Ti", "Ti", "Ir", "Ir", "Ir", "Ir", "Ir", "Ir", "Ir", "Ir", "Ir", "Ir", "Ir", "Ir", "Ir", "Ir", "Ir", "Ti", "Ti", "Ti", "Ti", "Ti", "Ir", "Ir", "Ir", "Ir", "Ir", "Ir", "Ir", "Ir", "Ir", "Ir", "Ir", "Ir", "Ir", "Ir", "Ir"], "cartesian_positions_angstrom": [[-4.614, -0.862, -13.291], [-1.889, 4.462, -13.296], [-7.338, -0.864, -13.299], [-4.614, 1.796, -13.284], [-10.176, 1.798, -13.272], [-12.893, -0.866, -13.267], [-1.803, 1.793, -13.202], [-7.424, 1.795, -13.204], [-10.113, -0.866, -13.153], [-12.954, 1.798, -13.152], [-3.26, 3.144, -11.34], [-5.969, 3.146, -11.336], [-5.97, 0.443, -11.31], [-3.258, 0.441, -11.304], [-8.717, 3.134, -11.157], [-8.722, 0.47, -11.149], [-0.504, 0.466, -11.159], [-0.513, 3.13, -11.143], [-11.536, 0.471, -11.125], [-11.532, -2.193, -11.104], [-4.615, -0.897, -9.841], [-7.38, -0.863, -9.782], [-1.848, 4.47, -9.78], [-10.27, -0.851, -9.706], [-12.798, 1.799, -9.706], [-2.396, 1.816, -9.722], [-6.831, 1.812, -9.723], [-9.879, 1.811, -9.7], [-13.188, -0.863, -9.7], [-4.614, 4.422, -7.936], [-6.258, 1.79, -7.903], [-2.969, 1.791, -7.902], [-1.577, 4.444, -7.891], [-7.651, -0.884, -7.892], [-9.354, 1.787, -7.856], [-13.714, -0.88, -7.856], [-12.388, 1.784, -7.845], [-10.681, -0.877, -7.845], [-4.614, 0.895, -7.371], [-1.47, 0.88, -7.24], [-7.758, 0.88, -7.241], [-6.148, 3.557, -7.247], [-3.079, 3.558, -7.247], [-0.032, 3.545, -7.217], [-9.195, 3.547, -7.217], [-12.24, -1.785, -7.202], [-10.828, 0.88, -7.201], [-1.514, 0.885, -5.351], [-12.278, -1.783, -5.325], [-13.86, 0.884, -5.335], [-9.209, -1.78, -5.335], [-10.79, 0.881, -5.325], [-6.146, 3.556, -5.357], [-7.714, 0.885, -5.352], [-3.082, 3.556, -5.356], [-4.614, 0.899, -5.422], [-13.831, -0.891, -4.713], [-10.754, -0.893, -4.706], [-12.314, 1.771, -4.706], [-7.683, -0.889, -4.716], [-9.238, 1.773, -4.713], [-4.614, 4.451, -4.737], [-6.151, 1.776, -4.742], [-1.544, 4.438, -4.716], [-3.076, 1.777, -4.742], [-13.841, -0.888, -2.836], [-10.765, -0.888, -2.836], [-12.303, 1.776, -2.836], [-7.69, -0.888, -2.836], [-9.227, 1.776, -2.836], [-4.614, 4.44, -2.836], [-6.152, 1.776, -2.836], [-1.538, 4.44, -2.836], [-3.076, 1.776, -2.836], [-12.303, 0.0, -2.205], [-9.227, 0.0, -2.205], [-10.765, 2.664, -2.205], [-6.152, 0.0, -2.205], [-7.69, 2.664, -2.205], [-3.076, 0.0, -2.205], [-4.614, 2.664, -2.205], [0.0, 0.0, -2.205], [-1.538, 2.664, -2.205], [-12.303, 0.0, -0.312], [-9.227, 0.0, -0.312], [-10.765, 2.664, -0.312], [-6.152, 0.0, -0.312], [-7.69, 2.664, -0.312], [-3.076, 0.0, -0.312], [-4.614, 2.664, -0.312], [0.0, 0.0, -0.312], [-1.538, 2.664, -0.312], [-13.841, -0.888, 0.312], [-10.765, -0.888, 0.312], [-12.303, 1.776, 0.312], [-7.69, -0.888, 0.312], [-9.227, 1.776, 0.312], [-4.614, 4.44, 0.312], [-6.152, 1.776, 0.312], [-1.538, 4.44, 0.312], [-3.076, 1.776, 0.312], [-13.841, -0.888, 2.199], [-10.765, -0.888, 2.199], [-12.303, 1.776, 2.199], [-7.69, -0.888, 2.199], [-9.227, 1.776, 2.199], [-4.614, 4.44, 2.199], [-6.152, 1.776, 2.199], [-1.538, 4.44, 2.199], [-3.076, 1.776, 2.199], [-1.538, 0.888, 2.83], [-12.303, -1.776, 2.83], [-13.841, 0.888, 2.83], [-9.227, -1.776, 2.83], [-10.765, 0.888, 2.83], [-6.152, 3.552, 2.83], [-7.69, 0.888, 2.83], [-3.076, 3.552, 2.83], [-4.614, 0.888, 2.83], [-1.546, 0.893, 4.728], [-12.309, -1.761, 4.711], [-13.849, 0.893, 4.712], [-9.22, -1.771, 4.713], [-10.76, 0.902, 4.711], [-6.154, 3.558, 4.728], [-7.681, 0.892, 4.729], [-3.073, 3.558, 4.728], [-4.614, 0.894, 4.74], [-13.853, -0.879, 5.348], [-10.757, -0.876, 5.319], [-12.311, 1.787, 5.319], [-7.693, -0.882, 5.365], [-9.215, 1.784, 5.348], [-4.614, 4.436, 5.356], [-6.151, 1.79, 5.37], [-1.534, 4.446, 5.364], [-3.077, 1.79, 5.37], [-10.752, -0.874, 7.176], [-12.316, 1.789, 7.176], [-9.212, 1.794, 7.235], [-4.614, 4.434, 7.243], [-0.016, 1.795, 7.234], [-7.698, -0.869, 7.267], [-1.529, 4.458, 7.266], [-3.074, 1.802, 7.275], [-6.153, 1.802, 7.276], [-10.78, 2.672, 7.782], [-12.289, 0.008, 7.781], [-6.144, 0.015, 7.865], [-3.084, 0.014, 7.864], [-9.254, 0.028, 7.884], [-13.815, 2.692, 7.883], [-4.614, 2.668, 7.924], [-7.694, 2.693, 7.932], [-1.534, 2.693, 7.931], [-10.814, 2.635, 9.615], [-12.254, -0.029, 9.614], [-6.125, 0.007, 9.726], [-3.102, 0.008, 9.725], [-9.277, 0.044, 9.799], [-13.792, 2.708, 9.797], [-4.614, 2.645, 9.87], [-7.708, 2.724, 9.873], [-1.52, 2.724, 9.872], [-10.8, -0.994, 10.359], [-12.269, 1.669, 10.357], [-4.613, 4.465, 10.41], [-9.318, 1.877, 10.437], [-13.75, -0.787, 10.435], [-7.698, -0.741, 10.443], [-1.53, 4.586, 10.441], [-3.013, 1.712, 10.49], [-6.216, 1.712, 10.493], [-4.611, 2.666, 12.177], [-10.201, 2.877, 12.516], [-12.863, 0.212, 12.512], [-1.674, 2.851, 12.563], [-7.552, 2.852, 12.568], [-7.343, 0.199, 12.581], [-1.881, 0.198, 12.58], [-13.101, -2.457, 12.626], [-9.964, 0.207, 12.63], [-4.613, 0.145, 12.932], [-3.236, 4.128, 14.393], [-5.991, 4.131, 14.399], [-11.537, -1.124, 14.448], [-11.531, 1.54, 14.445], [-8.775, -1.141, 14.444], [-0.449, 4.185, 14.44], [-3.235, 1.538, 14.438], [-5.987, 1.539, 14.439], [-8.776, 1.535, 14.457], [-0.451, 1.535, 14.451], [-10.176, 0.203, 16.416], [-7.372, 2.851, 16.437], [-1.85, 2.85, 16.432], [-12.896, -2.46, 16.414], [-4.61, 0.197, 16.401], [-10.144, 2.872, 16.388], [-7.359, 0.186, 16.352], [-1.864, 0.184, 16.347], [-12.929, 0.209, 16.385], [-4.61, 2.869, 16.375], [-8.758, 1.529, 18.307], [-5.993, -1.132, 18.317], [-0.467, 4.199, 18.316], [-11.54, -1.126, 18.318], [-3.224, 1.528, 18.311], [-11.54, 1.534, 18.32], [-8.762, -1.128, 18.314], [-3.221, 4.197, 18.314], [-0.469, 1.526, 18.307], [-5.989, 1.53, 18.314], [-10.158, 0.202, 20.248], [-7.38, 2.864, 20.228], [-1.849, 2.863, 20.246], [-12.916, -2.462, 20.255], [-4.601, 0.199, 20.253], [-10.172, 2.865, 20.249], [-7.376, 0.201, 20.246], [-1.83, 0.201, 20.268], [-12.941, 0.2, 20.265], [-4.588, 2.864, 20.253], [-8.781, 1.536, 22.168], [-5.981, -1.136, 22.173], [-0.463, 4.194, 22.233], [-11.546, -1.131, 22.197], [-3.216, 1.532, 22.2], [-11.548, 1.532, 22.195], [-8.779, -1.136, 22.17], [-3.215, 4.195, 22.202], [-0.46, 1.533, 22.234], [-5.978, 1.536, 22.169]]}}], "notes_on_the_results": {"notes": ["the search could add or remove atoms at the chemical potentials given, as if from a reservoir, and the interface energy includes what that gained; had the two crystals been their only source, with pure elements left over, the same cells would give 1.73 J/m², or less if those elements reacted in turn"]}, "run_times": ["structure search with the learned potential PET-MAD, 3 runs (80 to 233 atoms): 400 to 1,456 s each on 16 vCPUs (AMD EPYC).", "r²SCAN relaxation in our DFT code, 2 runs (80 to 233 atoms): 120 to 491 s each on 16 vCPUs (AMD EPYC, Intel Xeon).", "r²SCAN single point in our DFT code (80 atoms): 179 s on 16 vCPUs (AMD EPYC).", "r²SCAN single point in our DFT code (233 atoms): 264 s on 16 vCPUs (AMD EPYC)."]}